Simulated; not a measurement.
{"formula": "Ag2MgSiS4", "space_group": "I-4", "property": "electronic permittivity and Born charges", "method": {"name": "HSE06 perturbation theory, with the ions held, on the structure from r²SCAN", "program": "dft", "known_error": "In our tests of HSE06 on 19 crystals without moments, the electronic permittivity was typically 2% from the measured one, and at worst 35% too low."}, "notes": ["The indices and the reflectance, at normal incidence, hold well below the gap and above the vibrations, and the polarisability is by Clausius and Mossotti's relation. A single permittivity is a mean over directions, and the single index and the reflectance follow from the mean electronic permittivity. The principal indices are listed lowest first, and the birefringence is their spread.", "Tensors have x along a and y in the plane of a and b, and a Born tensor is that of the atom at its site's listed position, with a row for each direction of the field. An element's sites are numbered in the structure's order.", "The structure's stability wasn't tested in HSE06.", "The remaining notes are on the crystal's structure and ground state.", "r²SCAN puts Cu's and Ag's filled d levels too high, so such a compound's gap is typically 0.6 to 1.1 eV too narrow, and can close."], "structure": {"cell": {"a": 5.713, "c": 10.619}, "sites": [["Ag", "2a", 0, 0, 0], ["Ag", "2c", 0, 0.5, 0.25], ["Mg", "2b", 0, 0, 0.5], ["Si", "2d", 0, 0.5, 0.75], ["S", "8g", 0.2089, 0.276, 0.6348]], "relaxed_in": "r²SCAN", "starting_structure": "a calculated one from the Alexandria database"}, "values": {"electronic_permittivity": 4.96, "refractive_index": 2.23, "principal_refractive_indices": [2.182, 2.248, 2.248], "birefringence": 0.066, "reflectance_below_the_gap": 0.144, "electronic_polarisability_Å3_per_formula_unit": 23.5, "electronic_permittivity_tensor": [[5.05, 0, 0], [0, 5.05, 0], [0, 0, 4.76]], "born_charges_e": [{"site": "Ag1", "mean": 1.02, "tensor": [[0.96, -0.02, 0], [0.02, 0.96, 0], [0, 0, 1.13]]}, {"site": "Ag2", "mean": 1.12, "tensor": [[1.33, 0.07, 0], [-0.07, 1.33, 0], [0, 0, 0.69]]}, {"site": "Mg", "mean": 2.07, "tensor": [[1.98, -0.2, 0], [0.2, 1.98, 0], [0, 0, 2.24]]}, {"site": "Si", "mean": 2.93, "tensor": [[2.99, -0.31, 0], [0.31, 2.99, 0], [0, 0, 2.79]]}, {"site": "S", "mean": -1.78, "tensor": [[-1.72, 0.48, 0.37], [0.25, -1.91, -0.62], [0.22, -0.59, -1.71]]}]}, "ground_state": {"method": "r²SCAN", "program": "dft", "energy_above_hull_meV_per_atom": 6, "magnetic_order": "none"}, "run_times": {"this_property": ["HSE06 single point (8 atoms, 3×3×3 k-mesh): 10 s on 16 vCPUs (AMD EPYC).", "HSE06 DFPT permittivity and Born charges with their ground state (8 atoms, 3×3×3 k-mesh): 2.4 min on 16 vCPUs (AMD EPYC).", "HSE06 DFPT permittivity and Born charges with their ground state (8 atoms, 5×5×5 k-mesh, 6×6×6 k-mesh for the field's response in a reduced basis, 3×3×3 k-mesh for the exact exchange in that response): 14 min on 32 vCPUs (AMD EPYC).", "Together these used 8.4 vCPU-hours."]}}